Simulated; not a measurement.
{"formula": "Bi5O7F", "space_group": "C2/m", "property": "Bader charges", "method": {"name": "r²SCAN+rVV10, with Bader's analysis of the density", "program": "our DFT code", "known_error": "In our tests on over 100 crystals, our DFT code's and VASP's mean charges of an element differed by 0.01 e in the median, and by about 0.3 e at most, in perchlorates, where our DFT code's match a calculation with all the electrons."}, "notes": ["Sites are numbered by element in the order of the structure's list, and are given only where an element's atoms differ by 0.05 e or more.", "A Bader charge is not an oxidation state: in a salt it's usually smaller, and in an alloy it also counts how the atoms share the space.", "Our own script averages the atoms' charges, and gives any maximum of the density on a bond between two like atoms of a non-metal or metalloid to those atoms.", "The values leave out spin–orbit coupling.", "The remaining notes are on the crystal's structure and ground state.", "Without spin–orbit coupling, a wide gap in r²SCAN+rVV10 of an oxide of Bi is typically within about 10% of the measured edge of absorption.", "With spin–orbit coupling a gap in r²SCAN+rVV10 is usually too narrow, so it needn't be nearer the real one than the gap without."], "structure": {"cell": {"a": 18.695, "b": 4.048, "c": 13.233, "beta": 117.39}, "sites": [["Bi", "4i", 0.0196, 0, 0.2698], ["Bi", "4i", 0.1095, 0, 0.071], ["Bi", "4i", 0.2139, 0, 0.8522], ["Bi", "4i", 0.2902, 0, 0.6444], ["Bi", "4i", 0.3991, 0, 0.4705], ["O", "4i", 0.0669, 0, 0.4501], ["O", "4i", 0.1258, 0, 0.2455], ["O", "4i", 0.1792, 0, 0.6779], ["O", "4i", 0.2308, 0, 0.085], ["O", "4i", 0.2807, 0, 0.4524], ["O", "4i", 0.333, 0, 0.8639], ["O", "4i", 0.4331, 0, 0.6604], ["F", "4i", 0.4646, 0, 0.0937]], "relaxed_in": "r²SCAN+rVV10", "starting_structure": "a calculated one from the Alexandria database"}, "values": {"mean_charges_e": {"Bi": 1.9, "O": -1.24, "F": -0.85}, "charges_of_unlike_sites_e": {"Bi1": 1.87, "Bi2": 1.94, "Bi3": 1.82, "Bi4": 2.02, "Bi5": 1.87}, "mean_basin_volumes_Å3": {"Bi": 21.2, "O": 14.0, "F": 17.8}}, "ground_state": {"method": "r²SCAN+rVV10", "program": "our DFT code", "energy_above_hull_meV_per_atom": 72, "magnetic_order": "none"}, "notes_on_the_results": {"notes": ["The remaining notes are on the crystal's structure and ground state.", "Another structure of this formula, one from the Materials Project in space group Ibca, lies 26 meV per atom below the crystal."]}, "run_times": {"this_property": ["Our DFT code, r²SCAN+rVV10 single point with Bader charges (26 atoms, 108 k-points): 41 s on 16 vCPUs (Intel Xeon)."]}}